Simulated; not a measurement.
{"material": "amorphous SiO₂/largely crystalline HfO₂ with an oxide layer of 75% Ge and 25% Be", "family": "dipole layers between amorphous silica and largely crystalline hafnia", "design": {"dopant": "Ge", "codopant": "Be", "share": 25}, "added_cations_1e14_per_cm2": {"Be": 1.81, "Ge": 5.44}, "method": "Learned potentials made this structure. NEP89 quenched the two films, and PET-MAD relaxed them, and then, with every mass set to 25 u, melted the middle of the stack at 5000 K, held it at 3200 K for 4.5 ps, cooled it to 1400 K in 9 ps and then to 100 K, and relaxed it. r²SCAN at 500 eV (PAW, Γ point, dipole correction) then relaxed it for up to 12 steps, towards 0.12 eV/Å. Atoms tagged 0 stayed where the potentials put them, and those tagged 2 moved as one body. The undoped stacks' and crystalline oxides' values were calculated beforehand in the DFT code, with the same PAW files. A threshold shift is the vacuum step of a blank, which is the same stack with a layer of HfO₂, less this stack's.", "check_against_measurements": "This method missed its check: for six elements, differences between mean shifts were 0.32 V off, where 0.25 was allowed and predicting no change gives 0.44. That supports a large change's direction, and not its size. The other quantities are unchecked. No measured shift was compared for Be. No measured shift was compared for Ge.", "limits": "There is no silicon channel, gate metal or fixed charge, and the layer was put at the interface by hand. The potentials have no explicit long-range electrostatics. PET-MAD's energies favour large dipoles more than r²SCAN's do, so it probably exaggerates differences between layers. The slab's free faces can set its gap. The melt's height is fixed by an assumed volume for each oxide, which the added thickness mostly repeats.", "note": "This is one small glass. Its step scatters from glass to glass by 0.6 to 1.2 V, depending on the layer, so only the mean of many is a prediction. A state's shares are as the DFT code divides it among the atoms, and another division would give other shares.", "zero_of_the_shifts": "The blank only adds HfO₂ to HfO₂, which should shift nothing, yet its vacuum step lies 0.26 ± 0.05 V from that of the stack with no layer, for an unknown cause. So the zero of these shifts is unsure by about that much, and those from the blank were mostly more negative than the measured ones. This layer's mean shift is negative from the blank and positive from the stack with no layer, so the calculation doesn't show which way it moves a threshold.", "threshold_shift_of_all_cells_V": {"mean": -0.013, "standard_error": 0.083, "cells": 125, "mean_from_the_stack_with_no_layer": 0.26}, "r2SCAN": {"vacuum_step_hafnia_less_silica_eV": -1.575, "slab_gap_eV": 4.227, "highest_filled_state_shares": {"O": 0.94, "Si": 0.03, "Hf": 0.0, "Be": 0.02, "Ge": 0.0}, "lowest_empty_state_shares": {"O": 0.48, "Si": 0.01, "Hf": 0.35, "Be": 0.0, "Ge": 0.16}, "threshold_shift_V": -0.202, "largest_force_left_eV_per_angstrom": 0.082, "dopants": {"Be": {"effective_coordination_number": 3.29, "oxygen_bond_angstrom": 1.58, "share_of_its_oxygens_on_Si": 0.57, "share_of_its_oxygens_on_Hf": 0.43}, "Ge": {"effective_coordination_number": 4.36, "oxygen_bond_angstrom": 1.786, "share_of_its_oxygens_on_Si": 0.25, "share_of_its_oxygens_on_Hf": 0.79}}, "Si_O_Si_bridges": 42, "oxygens_on_one_Si": 12, "O_O_bonds": 0}, "structure_from_the_learned_potentials": {"cell_angstrom": [10.5, 10.5, 29.0], "elements": "O O Si O Si Si Si O O O O Si O O O O O O O Si O Si O Si O Si Si O O Si O Si O O O O O Si O O Si O Si Si O O Si O O O O Si Si O O O Si O Si O O O O O O O O Si O Si Si O O O O O Hf O O Hf Hf Hf O O Hf O O O O O Hf O O Hf Hf Hf Hf O O O O O Hf O Hf O O O Hf O O O O O O O Hf Hf Hf Hf Hf O Hf Hf O O O O O O Hf O O Hf O O O Hf O O Hf O O O O O Be Ge O O O O Ge O O O O Ge Be O O O O Ge Ge Ge", "tags": "1010111001001001011010101001001001000011101110100000010011100111011000101121211111112112222112121211112112212112222211111121211111112111122111111111111111111111111111", "positions_angstrom": [[3.654, 1.323, 10.117], [4.858, 1.587, 7.694], [4.943, 6.867, 9.557], [4.294, 5.002, 6.772], [0.05, 5.166, 13.638], [0.997, 2.367, 12.994], [1.138, 10.05, 12.865], [9.667, 4.363, 6.177], [8.791, 8.791, 8.32], [0.066, 3.662, 13.051], [9.619, 6.216, 7.84], [8.195, 3.984, 6.797], [4.428, 5.668, 10.488], [8.882, 0.385, 5.225], [7.023, 5.058, 6.441], [9.111, 2.883, 10.8], [2.601, 3.229, 5.961], [2.189, 2.523, 11.897], [7.012, 2.075, 10.068], [2.325, 1.642, 6.062], [0.238, 0.946, 12.677], [7.65, 1.052, 6.071], [2.586, 10.433, 12.194], [9.894, 7.629, 8.576], [5.43, 8.005, 10.612], [5.708, 5.776, 7.029], [1.197, 8.036, 6.301], [0.206, 6.151, 12.392], [0.794, 8.129, 7.898], [0.125, 5.529, 6.746], [6.046, 6.218, 12.425], [8.999, 10.402, 8.326], [2.305, 1.253, 7.665], [5.082, 3.64, 11.684], [0.942, 1.291, 5.319], [7.701, 0.554, 7.623], [5.988, 5.991, 8.617], [3.509, 1.893, 8.571], [6.347, 0.869, 14.96], [6.568, 8.976, 12.771], [4.367, 8.512, 14.743], [0.524, 9.231, 5.448], [5.618, 7.819, 12.248], [3.263, 1.318, 11.697], [4.014, 4.502, 16.814], [8.339, 3.732, 8.394], [10.135, 7.543, 11.765], [3.242, 3.494, 8.581], [4.696, 9.592, 7.137], [5.389, 7.23, 6.367], [7.774, 2.646, 6.018], [4.857, 0.524, 6.436], [4.173, 8.086, 7.045], [7.122, 4.755, 10.578], [3.883, 7.493, 8.539], [3.593, 0.827, 5.452], [7.851, 3.496, 9.905], [1.144, 9.788, 14.484], [5.701, 5.068, 11.318], [1.544, 5.079, 7.406], [6.196, 0.616, 5.538], [7.878, 0.964, 12.349], [1.29, 5.438, 14.71], [10.044, 7.369, 10.156], [0.556, 6.672, 5.68], [9.051, 0.334, 9.909], [0.642, 8.79, 12.037], [10.387, 0.167, 5.805], [2.803, 8.039, 6.184], [2.924, 4.26, 7.176], [8.314, 1.433, 10.86], [10.269, 0.291, 7.416], [5.057, 2.487, 20.33], [8.448, 0.696, 21.02], [6.075, 4.21, 21.951], [6.157, 3.057, 16.756], [1.8, 5.956, 22.928], [5.002, 5.952, 20.478], [3.573, 4.223, 14.01], [1.337, 5.967, 19.279], [7.438, 4.279, 15.394], [9.915, 9.333, 16.002], [5.386, 0.824, 17.829], [8.453, 7.691, 20.983], [9.485, 0.707, 22.706], [0.415, 4.216, 19.689], [0.364, 7.692, 19.594], [6.073, 0.709, 21.958], [8.271, 2.457, 23.052], [3.13, 7.708, 22.889], [6.963, 5.962, 21.333], [4.4, 1.527, 12.987], [5.552, 7.302, 17.854], [1.8, 9.453, 22.931], [4.064, 7.707, 21.019], [6.964, 2.458, 21.333], [1.51, 2.41, 19.265], [8.269, 5.952, 23.048], [9.29, 5.312, 14.729], [9.867, 5.911, 17.93], [8.181, 8.158, 16.93], [0.401, 3.81, 16.227], [9.487, 4.208, 22.693], [3.947, 1.897, 15.686], [3.811, 6.48, 17.35], [3.126, 0.705, 22.879], [0.049, 2.449, 21.989], [1.783, 5.75, 17.272], [6.964, 9.459, 21.336], [8.436, 4.212, 21.006], [2.504, 5.914, 21.035], [8.269, 9.453, 23.059], [0.048, 5.955, 21.992], [0.047, 9.453, 22.001], [6.073, 7.709, 21.96], [0.76, 4.202, 23.765], [4.057, 4.206, 21.048], [4.063, 0.704, 21.0], [2.223, 0.59, 15.828], [8.924, 4.181, 18.986], [4.269, 2.564, 17.841], [3.142, 3.954, 19.178], [9.486, 7.708, 22.701], [8.85, 7.724, 18.921], [3.128, 4.209, 22.877], [2.042, 9.743, 17.262], [3.133, 1.026, 19.183], [2.533, 9.412, 20.974], [2.972, 7.436, 19.022], [7.762, 5.937, 19.328], [2.474, 3.839, 15.622], [5.003, 9.445, 20.502], [0.76, 0.708, 23.775], [8.977, 0.655, 19.06], [5.895, 8.617, 15.334], [1.704, 2.196, 14.46], [8.791, 7.819, 12.521], [1.799, 2.454, 22.926], [0.759, 7.702, 23.773], [7.738, 9.454, 19.385], [1.475, 9.435, 19.106], [2.537, 2.478, 21.115], [9.996, 9.466, 18.086], [10.084, 2.336, 18.29], [3.57, 7.502, 15.726], [7.748, 2.436, 19.387], [7.986, 8.844, 13.19], [0.176, 5.785, 16.251], [2.238, 2.354, 17.269], [0.126, 0.873, 16.145], [8.544, 3.736, 16.991], [8.708, 2.342, 14.868], [4.813, 3.274, 13.336], [8.238, 0.848, 17.057], [6.416, 3.406, 13.964], [3.84, 10.065, 14.859], [8.62, 9.836, 14.396], [6.594, 1.347, 16.738], [4.685, 0.887, 14.602], [0.079, 7.535, 15.885], [4.289, 7.989, 13.209], [0.516, 0.606, 19.748], [6.647, 5.972, 15.768], [6.607, 7.552, 16.499], [7.936, 0.95, 14.076], [9.762, 2.414, 16.468]]}, "structure_after_r2SCAN": {"cell_angstrom": [10.5, 10.5, 29.0], "elements": "O O Si O Si Si Si O O O O Si O O O O O O O Si O Si O Si O Si Si O O Si O Si O O O O O Si O O Si O Si Si O O Si O O O O Si Si O O O Si O Si O O O O O O O O Si O Si Si O O O O O Hf O O Hf Hf Hf O O Hf O O O O O Hf O O Hf Hf Hf Hf O O O O O Hf O Hf O O O Hf O O O O O O O Hf Hf Hf Hf Hf O Hf Hf O O O O O O Hf O O Hf O O O Hf O O Hf O O O O O Be Ge O O O O Ge O O O O Ge Be O O O O Ge Ge Ge", "tags": "1010111001001001011010101001001001000011101110100000010011100111011000101121211111112112222112121211112112212112222211111121211111112111122111111111111111111111111111", "positions_angstrom": [[3.718, 1.22, 10.053], [4.858, 1.587, 7.694], [4.945, 6.851, 9.544], [4.294, 5.002, 6.772], [0.131, 4.842, 13.505], [1.064, 2.052, 12.926], [1.282, 9.753, 12.761], [9.667, 4.363, 6.177], [8.791, 8.791, 8.32], [0.104, 3.318, 12.978], [9.619, 6.216, 7.84], [8.195, 3.984, 6.797], [4.429, 5.659, 10.487], [8.882, 0.385, 5.225], [7.023, 5.058, 6.441], [9.117, 2.844, 10.784], [2.601, 3.229, 5.961], [2.247, 2.284, 11.843], [7.029, 2.015, 10.061], [2.325, 1.642, 6.062], [0.343, 0.623, 12.588], [7.65, 1.052, 6.071], [2.707, 10.198, 12.078], [9.894, 7.629, 8.576], [5.525, 7.958, 10.571], [5.708, 5.776, 7.029], [1.197, 8.036, 6.301], [0.285, 5.796, 12.226], [0.794, 8.129, 7.898], [0.125, 5.529, 6.746], [6.117, 6.119, 12.387], [8.999, 10.402, 8.326], [2.305, 1.253, 7.665], [5.088, 3.564, 11.599], [0.942, 1.291, 5.319], [7.701, 0.554, 7.623], [5.988, 5.991, 8.617], [3.509, 1.893, 8.571], [6.441, 0.576, 14.835], [6.799, 8.814, 12.677], [4.516, 8.289, 14.682], [0.524, 9.231, 5.448], [5.76, 7.726, 12.183], [3.346, 1.111, 11.622], [4.181, 4.184, 16.714], [8.339, 3.732, 8.394], [10.239, 7.261, 11.745], [3.242, 3.494, 8.581], [4.696, 9.592, 7.137], [5.389, 7.23, 6.367], [7.774, 2.646, 6.018], [4.857, 0.524, 6.436], [4.173, 8.086, 7.045], [7.12, 4.701, 10.538], [3.883, 7.493, 8.539], [3.593, 0.827, 5.452], [7.857, 3.443, 9.89], [1.32, 9.488, 14.37], [5.702, 5.004, 11.274], [1.544, 5.079, 7.406], [6.196, 0.616, 5.538], [7.97, 0.83, 12.302], [1.384, 5.086, 14.559], [9.993, 7.289, 10.148], [0.556, 6.672, 5.68], [9.111, 0.317, 9.893], [0.824, 8.452, 11.977], [10.387, 0.167, 5.805], [2.803, 8.039, 6.184], [2.924, 4.26, 7.176], [8.342, 1.383, 10.84], [10.269, 0.291, 7.416], [5.117, 1.962, 20.185], [8.498, 0.217, 20.899], [6.147, 3.703, 21.819], [6.306, 2.689, 16.654], [1.873, 5.449, 22.796], [5.093, 5.442, 20.333], [3.688, 3.99, 13.935], [1.455, 5.557, 19.128], [7.57, 3.947, 15.287], [10.15, 8.986, 15.937], [5.374, 0.472, 17.648], [8.532, 7.199, 20.852], [9.558, 0.201, 22.573], [0.543, 3.785, 19.557], [0.491, 7.272, 19.481], [6.146, 0.203, 21.826], [8.344, 1.95, 22.92], [3.202, 7.201, 22.757], [7.035, 5.455, 21.2], [4.512, 1.32, 12.864], [5.7, 6.968, 17.728], [1.873, 8.947, 22.799], [4.143, 7.202, 20.899], [7.036, 1.952, 21.201], [1.597, 1.948, 19.148], [8.342, 5.445, 22.916], [9.4, 4.981, 14.637], [10.019, 5.508, 17.823], [8.345, 7.735, 16.808], [0.534, 3.468, 16.139], [9.56, 3.701, 22.56], [4.051, 1.699, 15.528], [3.966, 6.167, 17.208], [3.198, 0.199, 22.746], [0.121, 1.943, 21.857], [1.942, 5.357, 17.105], [7.036, 8.953, 21.204], [8.508, 3.726, 20.88], [2.596, 5.425, 20.9], [8.341, 8.947, 22.926], [0.12, 5.448, 21.86], [0.12, 8.947, 21.869], [6.145, 7.203, 21.827], [0.833, 3.696, 23.633], [4.142, 3.7, 20.932], [4.116, 0.179, 20.868], [2.34, 0.292, 15.735], [9.041, 3.752, 18.883], [4.433, 2.308, 17.665], [3.262, 3.457, 19.052], [9.558, 7.201, 22.569], [8.98, 7.282, 18.801], [3.2, 3.703, 22.745], [1.944, 9.328, 17.036], [3.022, 0.313, 19.117], [2.613, 8.877, 20.878], [3.111, 6.974, 18.895], [7.865, 5.469, 19.195], [2.598, 3.53, 15.514], [5.082, 8.937, 20.364], [0.832, 0.201, 23.642], [9.025, 0.211, 18.936], [6.059, 8.33, 15.238], [1.805, 1.886, 14.372], [8.999, 7.489, 12.683], [1.872, 1.948, 22.794], [0.831, 7.195, 23.641], [7.82, 8.981, 19.269], [1.583, 9.116, 18.984], [2.628, 1.983, 20.981], [10.088, 9.061, 18.008], [10.176, 1.911, 18.17], [3.715, 7.238, 15.611], [7.827, 1.982, 19.263], [8.16, 8.562, 13.214], [0.309, 5.425, 16.128], [2.384, 1.948, 17.186], [0.23, 0.559, 16.021], [8.659, 3.384, 16.899], [8.806, 2.024, 14.808], [4.925, 3.064, 13.225], [8.282, 0.386, 16.957], [6.53, 3.145, 13.836], [3.999, 9.838, 14.833], [8.784, 9.564, 14.344], [6.675, 0.947, 16.63], [4.796, 0.673, 14.484], [0.244, 7.165, 15.786], [4.426, 7.915, 13.116], [0.522, 0.191, 19.679], [6.744, 5.633, 15.636], [6.755, 7.212, 16.369], [8.052, 0.639, 14.006], [9.893, 2.095, 16.356]]}, "run_times": ["melt and quench of 2 cells with the learned potential PET-MAD, 64 runs (166 atoms): 2,776 to 7,722 s each on 4 vCPUs (AMD EPYC, Intel Xeon).", "r²SCAN relaxation, 128 runs (166 atoms): 108 to 814 s each on 16 vCPUs (AMD EPYC, Intel Xeon).", "HSE06 single point, 4 runs (166 atoms): 473 to 689 s each on 16 vCPUs (AMD EPYC)."]}